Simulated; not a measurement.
{"formula": "TiFePtGa", "space_group": "F-43m", "property": "orbital make-up of the electronic states", "method": {"name": "r²SCAN, with Löwdin's projections of the states", "program": "our DFT code", "known_error": "In our tests on 61 crystals, our DFT code and VASP agreed within 0.05 eV on a centre and 1 point on a share nine times in ten, but another choice of orbitals often changes a share by 10 to 60% of itself, and typically moves a centre by 0.1 eV, or by 0.3 for an early metal's d and 0.7 for a metal's p."}, "notes": ["Our DFT code projects the states on free atoms' orbitals, made orthogonal by Löwdin's method, and our own script averages over energy, so counts and shares are approximate.", "A shell's centre is the mean energy of the middle 80% of its filled states, over all its element's atoms, and its marks are the means around their 10% and 90% points. Its count includes its share of the bonds, so a formally empty shell has one too.", "Energies are from the Fermi level, and states are counted down to −12 eV, or −17 for Ti 3d, Ga 4s and Ga 4p. A shell may have gaps between its marks, so its centre is a mean and needn't be a level. Weight in a distant band can pull a mark far out, and the centre too.", "Densities of states are of both spins, and are converged to about 5%, except beside narrow peaks and in dips. Those at the Fermi level are averaged over about 0.1 eV, so beside a steep edge they take in its tail.", "The rest of the states lies in shells that aren't named, such as most elements' outer s, or in no orbital, as between the atoms. Most metals' empty p shells aren't projected on, so their neighbours' counts and shares take in part of that weight.", "These states are calculated without spin–orbit coupling, which would split Pt 5d.", "The remaining notes are on the crystal's structure and ground state.", "r²SCAN puts the magnetic metals Cr, Fe and Co too low in energy beside many of their compounds, so one that has been made can seem unstable, most of all where that element is among its competing phases.", "r²SCAN can give a metal moments that are too large, or that the real one lacks, and can choose the wrong order."], "caution": "The crystal's structure or ground state is in some doubt; see the notes after the results.", "values": {"filled_shells": {"Ti 3d": {"electrons_per_atom": 2.9, "centre_eV": -2.43, "lower_mark_eV": -5.7, "upper_mark_eV": -0.5}, "Fe 3d": {"electrons_per_atom": 6.9, "centre_eV": -1.77, "lower_mark_eV": -3.8, "upper_mark_eV": -0.4}, "Pt 5d": {"electrons_per_atom": 8.9, "centre_eV": -4.48, "lower_mark_eV": -5.8, "upper_mark_eV": -2.5}, "Ga 4s": {"electrons_per_atom": 1.2, "centre_eV": -7.69, "lower_mark_eV": -9.5, "upper_mark_eV": -2.6}, "Ga 4p": {"electrons_per_atom": 2.7, "centre_eV": -3.84, "lower_mark_eV": -6.5, "upper_mark_eV": -1.0}}, "states_at_the_fermi_level_per_eV_per_atom": 0.33, "mean_states_per_eV_per_atom_in_ranges_from_the_fermi_level": {"−1.5 to 0 eV": 0.87, "−0.3 to 0 eV": 0.61, "0 to 0.3 eV": 0.29, "0 to 1.5 eV": 0.51}, "shares_at_the_fermi_level_percent": {"Fe 3d": 40, "Ti 3d": 29, "Pt 5d": 11, "Ga 4p": 10, "Ga 4s": 1, "the rest": 8}, "states_at_the_fermi_level_per_eV_per_atom_of_its_element": {"Ti 3d": 0.38, "Fe 3d": 0.53, "Pt 5d": 0.15, "Ga 4s": 0.018, "Ga 4p": 0.14}}, "structure": {"cell": {"a": 6.073}, "sites": [["Ti", "4a", 0, 0, 0], ["Fe", "4c", 0.25, 0.25, 0.25], ["Pt", "4d", 0.75, 0.75, 0.75], ["Ga", "4b", 0.5, 0.5, 0.5]], "relaxed_in": "r²SCAN", "starting_structure": "a calculated one from the Open Quantum Materials Database"}, "ground_state": {"method": "r²SCAN", "program": "our DFT code", "energy_above_hull_meV_per_atom": 61, "magnetic_order": "antiferromagnetic"}, "notes_on_the_results": {"notes": ["Within 1.5 eV of the Fermi level the density of states, per eV and atom and averaged over about 0.1 eV, is highest (1.65) at the upper end of that range. Within 1.5 eV of the Fermi level it is lowest (0.29) at +0.20 eV.", "The remaining notes are on the crystal's structure and ground state.", "In its magnetic order, a distortion strains the crystal by up to 0.5%, which is averaged out in the structure that is given."]}, "run_times": {"this_property": ["Our DFT code, r²SCAN single point with density of states (8 atoms, 384 k-points, 2,475-point k-mesh for the density of states, spin-polarised): 49 s on 16 vCPUs (AMD EPYC)."]}}